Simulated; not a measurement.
{"material": "amorphous SiO₂/largely crystalline HfO₂ with an oxide layer of 75% Ac and 25% Pm", "family": "dipole layers between amorphous silica and largely crystalline hafnia", "design": {"dopant": "Ac", "codopant": "Pm", "share": 25}, "added_cations_1e14_per_cm2": {"Ac": 5.44, "Pm": 1.81}, "method": "Learned potentials made this structure. NEP89 quenched the two films, and PET-MAD relaxed them, and then, with every mass set to 25 u, melted the middle of the stack at 5000 K, held it at 3200 K for 4.5 ps, cooled it to 1400 K in 9 ps and then to 100 K, and relaxed it. r²SCAN in our DFT code at 500 eV (PAW, Γ point, dipole correction) then relaxed it for up to 12 steps, towards 0.12 eV/Å. Atoms tagged 0 stayed where the potentials put them, and those tagged 2 moved as one body. The undoped stacks' and crystalline oxides' values were calculated beforehand in our DFT code, with the same PAW files. A threshold shift is the vacuum step of a blank, which is the same stack with a layer of HfO₂, less this stack's. The learned potential is poor for open 4f shells, so it melted La in place of Pm, and only the DFT relaxation tells the two apart. There Pm is trivalent, with its 4f electrons held in the core, so their levels are left out of the gap.", "check_against_measurements": "This method missed its check: for six elements, differences between mean shifts were 0.32 V off, where 0.25 was allowed and predicting no change gives 0.44. That supports a large change's direction, and not its size. The other quantities are unchecked. No measured shift was compared for Ac. No measured shift was compared for Pm.", "limits": "There is no silicon channel, gate metal or fixed charge, and the layer was put at the interface by hand. The potentials have no explicit long-range electrostatics. PET-MAD's energies favour large dipoles more than r²SCAN's do, so it probably exaggerates differences between layers. The slab's free faces can set its gap. The melt's height is fixed by an assumed volume for each oxide, which the added thickness mostly repeats.", "note": "This is one small glass. Its step scatters from glass to glass by 0.6 to 1.2 V, depending on the layer, so only the mean of many is a prediction. A state's shares are as our DFT code divides it among the atoms, and another division would give other shares.", "caution": "Some of these results are doubtful; see the notes after them.", "zero_of_the_shifts": "The blank only adds HfO₂ to HfO₂, which should shift nothing, yet its vacuum step lies 0.26 ± 0.05 V from that of the stack with no layer, for an unknown cause. So the zero of these shifts is unsure by about that much, and those from the blank were mostly more negative than the measured ones.", "threshold_shift_of_all_cells_V": {"mean": -0.536, "standard_error": 0.059, "cells": 127, "mean_from_the_stack_with_no_layer": -0.267}, "r2SCAN": {"vacuum_step_hafnia_less_silica_eV": -0.876, "slab_gap_eV": 3.718, "highest_filled_state_shares": {"O": 0.94, "Si": 0.01, "Hf": 0.02, "Ac": 0.02, "Pm": 0.01}, "lowest_empty_state_shares": {"O": 0.42, "Si": 0.0, "Hf": 0.58, "Ac": 0.0, "Pm": 0.0}, "threshold_shift_V": -0.751, "largest_force_left_eV_per_angstrom": 0.538, "dopants": {"Ac": {"effective_coordination_number": 5.76, "oxygen_bond_angstrom": 2.549, "share_of_its_oxygens_on_Si": 0.25, "share_of_its_oxygens_on_Hf": 0.71}, "Pm": {"effective_coordination_number": 4.8, "oxygen_bond_angstrom": 2.322, "share_of_its_oxygens_on_Si": 0.55, "share_of_its_oxygens_on_Hf": 0.27}}, "Si_O_Si_bridges": 44, "oxygens_on_one_Si": 8, "O_O_bonds": 0}, "structure_from_the_learned_potentials": {"cell_angstrom": [10.5, 10.5, 30.0], "elements": "O O O Si O Si Si Si O O O O O O Si O Si Si O O O O O O Si O Si O O Si Si Si O Si O O O Si Si O O O O O O O O Si O O O Si O Si O O O O O O Si O Si O Si O Si O Si O Si O O O O O O O Hf O O O O O O Hf Hf Hf O Hf O Hf O O Hf O O O O O O O O O O Hf O O Hf O O O O Hf O Hf Hf O O O O Hf O Hf O O Hf O O O Hf Hf O O Hf Hf Hf Hf O Hf Hf O O Hf O O Ac O Ac Pm O O O Pm O Ac O O O O Ac Ac Ac O", "tags": "10100011111111100111100011000101010111110011101110101110000000100111000011211211212212221111122212121121122211221111222221211221111121222221222111111111111111111111", "positions_angstrom": [[4.565, 4.205, 14.015], [4.009, 0.845, 5.879], [2.403, 9.467, 12.142], [4.506, 9.771, 5.994], [3.148, 3.468, 6.347], [2.521, 4.906, 6.943], [3.462, 4.872, 9.854], [9.354, 2.932, 9.347], [4.957, 0.032, 12.362], [6.8, 3.232, 15.211], [6.621, 0.372, 15.168], [1.22, 7.237, 12.905], [2.116, 4.392, 10.587], [8.044, 7.805, 12.588], [3.98, 9.269, 12.623], [4.399, 2.02, 8.239], [7.486, 9.611, 6.186], [4.459, 2.282, 9.826], [1.509, 2.603, 12.425], [2.97, 1.903, 10.376], [7.597, 10.318, 11.785], [7.993, 0.663, 6.044], [10.472, 0.589, 6.429], [8.596, 8.468, 5.771], [6.093, 0.202, 11.209], [6.434, 6.29, 11.208], [9.773, 7.464, 6.327], [3.448, 8.718, 5.283], [9.188, 4.302, 8.457], [1.686, 2.822, 10.875], [3.411, 1.947, 6.942], [7.481, 6.261, 12.446], [0.634, 7.739, 5.438], [7.4, 1.693, 15.652], [2.069, 1.305, 7.6], [4.712, 8.122, 11.691], [8.646, 5.201, 12.14], [8.648, 9.055, 11.691], [6.148, 4.103, 13.954], [8.302, 3.066, 10.545], [2.666, 6.396, 6.235], [0.243, 10.16, 8.824], [8.899, 8.665, 10.132], [4.682, 3.859, 10.106], [10.172, 9.412, 12.287], [9.349, 5.873, 6.254], [5.861, 9.691, 9.977], [1.078, 8.481, 11.928], [0.892, 8.109, 10.343], [8.902, 1.745, 8.323], [5.754, 1.623, 10.544], [9.834, 4.478, 6.968], [3.858, 6.237, 10.591], [8.316, 3.562, 12.085], [0.342, 2.613, 9.949], [1.863, 9.152, 7.123], [10.144, 7.732, 7.904], [6.03, 9.548, 5.413], [9.42, 3.087, 6.163], [0.948, 4.583, 7.117], [9.185, 1.55, 6.722], [3.348, 5.159, 8.3], [5.229, 7.1, 10.515], [7.209, 9.273, 7.748], [2.166, 7.961, 6.009], [9.295, 2.751, 12.988], [10.294, 8.647, 9.247], [6.732, 5.754, 13.857], [1.078, 0.036, 7.484], [4.611, 9.432, 7.592], [5.838, 8.989, 8.546], [5.655, 7.423, 8.935], [10.049, 2.504, 19.163], [10.144, 9.68, 19.356], [1.675, 4.397, 24.665], [2.481, 6.647, 15.675], [10.203, 6.29, 19.175], [4.114, 0.888, 24.714], [1.194, 1.036, 19.533], [4.455, 0.779, 17.29], [1.71, 2.65, 22.708], [0.904, 8.162, 17.45], [1.674, 0.897, 24.661], [6.926, 7.891, 24.665], [2.708, 0.936, 20.907], [5.551, 4.391, 23.191], [0.303, 4.394, 23.189], [8.219, 6.14, 24.289], [2.248, 2.882, 19.338], [8.908, 2.62, 20.78], [9.52, 4.563, 17.402], [3.868, 6.296, 20.725], [8.963, 8.464, 15.699], [4.116, 4.39, 24.715], [5.551, 0.889, 23.192], [9.364, 0.893, 24.717], [5.032, 6.157, 19.078], [1.712, 9.642, 22.707], [10.289, 7.888, 21.156], [9.367, 4.392, 24.715], [2.268, 9.669, 19.223], [5.208, 7.826, 21.077], [9.682, 2.645, 22.899], [2.642, 7.928, 20.955], [10.341, 4.397, 21.042], [8.218, 9.64, 24.29], [9.688, 9.645, 22.901], [4.434, 2.64, 22.902], [8.847, 9.68, 20.838], [4.484, 4.413, 21.187], [6.961, 6.142, 22.706], [9.686, 6.142, 22.896], [4.973, 9.528, 19.225], [3.48, 6.076, 17.384], [7.867, 7.898, 20.248], [0.489, 4.337, 18.747], [8.216, 2.642, 24.292], [4.436, 9.639, 22.899], [6.962, 9.636, 22.708], [6.926, 4.394, 24.662], [1.676, 7.891, 24.659], [5.95, 0.758, 18.648], [1.712, 6.139, 22.703], [1.112, 7.961, 19.514], [1.73, 4.61, 17.193], [4.436, 6.14, 22.899], [0.3, 0.895, 23.192], [5.189, 0.882, 21.027], [7.086, 9.569, 17.865], [7.938, 4.408, 20.216], [3.718, 9.666, 20.771], [3.96, 2.563, 20.601], [9.368, 7.89, 24.712], [10.275, 0.93, 21.169], [0.303, 7.891, 23.187], [5.554, 7.889, 23.192], [2.967, 6.139, 24.287], [2.966, 2.641, 24.29], [4.116, 7.889, 24.716], [9.014, 6.114, 20.766], [2.967, 9.638, 24.289], [6.96, 2.64, 22.709], [6.923, 0.89, 24.662], [6.21, 7.878, 18.908], [5.266, 2.661, 19.098], [7.868, 0.873, 20.176], [9.461, 10.328, 17.126], [6.756, 3.47, 12.597], [3.08, 2.598, 16.508], [6.652, 8.569, 15.66], [2.376, 6.181, 19.193], [2.086, 0.88, 15.044], [8.994, 1.48, 15.393], [0.274, 1.21, 13.656], [4.044, 8.664, 14.112], [10.284, 6.523, 16.186], [7.252, 1.806, 17.313], [4.571, 4.578, 16.854], [7.234, 6.811, 17.513], [4.647, 7.804, 17.064], [3.287, 6.211, 13.574], [6.868, 4.4, 17.871], [2.877, 9.54, 16.497], [1.196, 0.912, 17.545]]}, "structure_after_r2SCAN": {"cell_angstrom": [10.5, 10.5, 30.0], "elements": "O O O Si O Si Si Si O O O O O O Si O Si Si O O O O O O Si O Si O O Si Si Si O Si O O O Si Si O O O O O O O O Si O O O Si O Si O O O O O O Si O Si O Si O Si O Si O Si O O O O O O O Hf O O O O O O Hf Hf Hf O Hf O Hf O O Hf O O O O O O O O O O Hf O O Hf O O O O Hf O Hf Hf O O O O Hf O Hf O O Hf O O O Hf Hf O O Hf Hf Hf Hf O Hf Hf O O Hf O O Ac O Ac Pm O O O Pm O Ac O O O O Ac Ac Ac O", "tags": "10100011111111100111100011000101010111110011101110101110000000100111000011211211212212221111122212121121122211221111222221211221111121222221222111111111111111111111", "positions_angstrom": [[4.62, 4.52, 13.393], [4.009, 0.845, 5.879], [2.385, 9.454, 12.042], [4.506, 9.771, 5.994], [3.148, 3.468, 6.347], [2.521, 4.906, 6.943], [3.44, 4.866, 9.872], [9.496, 2.918, 9.301], [4.906, 0.066, 12.288], [6.407, 3.308, 14.99], [6.193, 0.393, 14.992], [0.957, 7.376, 12.896], [2.142, 4.288, 10.624], [7.979, 7.938, 12.44], [3.951, 9.276, 12.52], [4.399, 2.02, 8.239], [7.486, 9.611, 6.186], [4.524, 2.323, 9.812], [1.17, 2.221, 12.09], [3.078, 1.853, 10.371], [7.598, 10.461, 11.748], [7.993, 0.663, 6.044], [10.472, 0.589, 6.429], [8.596, 8.468, 5.771], [6.078, 0.264, 11.178], [6.371, 6.282, 11.161], [9.773, 7.464, 6.327], [3.448, 8.718, 5.283], [9.188, 4.302, 8.457], [1.702, 2.684, 10.699], [3.411, 1.947, 6.942], [7.509, 6.388, 12.296], [0.634, 7.739, 5.438], [6.912, 1.756, 15.443], [2.069, 1.305, 7.6], [4.709, 8.188, 11.573], [8.729, 5.46, 11.806], [8.607, 9.18, 11.605], [6.154, 4.243, 13.639], [8.806, 2.961, 10.75], [2.666, 6.396, 6.235], [0.243, 10.16, 8.824], [8.841, 8.768, 10.054], [4.708, 3.903, 10.07], [10.115, 9.6, 12.195], [9.349, 5.873, 6.254], [5.88, 9.766, 9.93], [0.987, 8.592, 11.89], [0.825, 8.124, 10.329], [8.902, 1.745, 8.323], [5.834, 1.7, 10.518], [9.834, 4.478, 6.968], [3.769, 6.265, 10.571], [8.593, 3.833, 12.126], [0.575, 2.601, 9.511], [1.863, 9.152, 7.123], [10.144, 7.732, 7.904], [6.03, 9.548, 5.413], [9.42, 3.087, 6.163], [0.948, 4.583, 7.117], [9.185, 1.55, 6.722], [3.348, 5.159, 8.3], [5.165, 7.081, 10.487], [7.209, 9.273, 7.748], [2.166, 7.961, 6.009], [9.535, 3.494, 13.357], [10.256, 8.664, 9.232], [6.921, 5.799, 13.742], [1.078, 0.036, 7.484], [4.611, 9.432, 7.592], [5.838, 8.989, 8.546], [5.655, 7.423, 8.935], [9.328, 2.62, 19.027], [9.412, 9.796, 19.22], [0.792, 4.5, 24.515], [1.854, 6.896, 15.579], [9.444, 6.374, 19.063], [3.231, 0.991, 24.565], [0.397, 1.107, 19.4], [3.845, 0.729, 16.94], [0.827, 2.753, 22.558], [0.1, 8.232, 17.303], [0.791, 1.0, 24.511], [6.044, 7.994, 24.516], [1.916, 1.022, 20.742], [4.668, 4.494, 23.042], [-0.58, 4.496, 23.039], [7.337, 6.243, 24.139], [1.495, 2.973, 19.162], [8.126, 2.73, 20.583], [8.8, 4.675, 17.23], [3.063, 6.378, 20.562], [8.235, 8.422, 15.483], [3.234, 4.493, 24.566], [4.668, 0.992, 23.043], [8.481, 0.996, 24.567], [4.23, 6.194, 18.907], [0.829, 9.744, 22.557], [9.476, 7.996, 21.007], [8.484, 4.495, 24.565], [1.544, 9.728, 19.05], [4.386, 7.913, 20.912], [8.8, 2.747, 22.749], [1.847, 8.027, 20.816], [9.508, 4.493, 20.924], [7.335, 9.742, 24.141], [8.805, 9.748, 22.752], [3.552, 2.742, 22.752], [8.041, 9.777, 20.647], [3.7, 4.488, 21.015], [6.078, 6.245, 22.556], [8.803, 6.245, 22.746], [4.296, 9.681, 19.097], [2.74, 6.153, 17.244], [7.077, 7.991, 20.075], [-0.271, 4.472, 18.579], [7.334, 2.744, 24.142], [3.553, 9.742, 22.749], [6.08, 9.739, 22.558], [6.043, 4.497, 24.512], [0.793, 7.993, 24.509], [5.27, 0.815, 18.316], [0.829, 6.241, 22.553], [0.32, 8.05, 19.358], [1.007, 4.77, 17.034], [3.554, 6.242, 22.749], [-0.583, 0.998, 23.042], [4.373, 1.007, 20.946], [6.38, 9.603, 17.672], [7.152, 4.504, 19.989], [2.968, 9.755, 20.581], [3.2, 2.63, 20.413], [8.485, 7.993, 24.562], [9.452, 1.032, 21.027], [-0.58, 7.994, 23.037], [4.672, 7.992, 23.042], [2.084, 6.242, 24.138], [2.083, 2.744, 24.14], [3.233, 7.992, 24.566], [8.204, 6.216, 20.583], [2.085, 9.741, 24.14], [6.077, 2.743, 22.559], [6.04, 0.993, 24.512], [5.401, 7.941, 18.7], [4.378, 2.662, 18.779], [7.082, 0.971, 19.984], [8.801, 10.272, 16.899], [7.006, 3.552, 12.453], [2.333, 2.614, 16.616], [5.981, 8.664, 15.574], [1.589, 6.25, 19.07], [1.398, 0.948, 14.942], [8.5, 1.537, 15.155], [-0.224, 1.368, 13.569], [3.992, 8.612, 13.994], [9.658, 6.513, 15.838], [6.665, 1.876, 17.095], [3.8, 4.763, 16.409], [6.425, 6.866, 17.338], [3.945, 7.921, 17.001], [2.959, 6.221, 13.591], [6.157, 4.487, 17.591], [2.138, 9.532, 16.351], [0.509, 0.987, 17.438]]}, "notes_on_the_results": {"known_limit": "Where our DFT code holds a lanthanide's 4f shell in the core, it uses pslibrary's PAW files with an added f projector. That projector was set by agreement with VASP, so a repeat in VASP isn't wholly independent. "}, "run_times": ["melt and quench of 2 cells with the learned potential PET-MAD, 64 runs (164 atoms): 2,032 to 6,404 s each on 4 vCPUs (AMD EPYC, Intel Xeon).", "r²SCAN relaxation in our DFT code, 127 runs (164 atoms): 385 to 2,608 s each on 16 vCPUs (AMD EPYC, Intel Xeon).", "HSE06 single point in our DFT code, 4 runs (164 atoms): 927 to 1,540 s each on 16 vCPUs (AMD EPYC)."]}